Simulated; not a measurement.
{"formula": "RbCaTiF6", "space_group": "Imma", "property": "Bader charges", "method": {"name": "r²SCAN+U (U = 1.4 eV on Ti), with Bader's analysis of the density", "program": "our DFT code", "known_error": "In our tests on over 100 crystals, our DFT code's and VASP's mean charges of an element differed by 0.01 e in the median, and by about 0.3 e at most, in perchlorates, where our DFT code's match a calculation with all the electrons."}, "notes": ["Sites are numbered by element in the order of the structure's list, and are given only where an element's atoms differ by 0.05 e or more.", "A Bader charge is not an oxidation state: in a salt it's usually smaller, and in an alloy it also counts how the atoms share the space.", "Our own script averages the atoms' charges, and gives any maximum of the density on a bond between two like atoms of a non-metal or metalloid to those atoms.", "The remaining notes are on the crystal's structure and ground state.", "In our tests on five chlorides and bromides, the gap in r²SCAN with a U was up to 1.5 eV too narrow. We have tested no fluoride, whose gap may be several eV too narrow.", "r²SCAN+U can choose the wrong magnetic order, or give one to a crystal that really has none.", "A U can give moments to a compound with one d electron that really has none, as it does the metal SrVO₃, and VO₂, whose ions really pair."], "caution": "The crystal's structure or ground state is in some doubt; see the notes after the results.", "structure": {"cell": {"a": 7.429, "b": 7.596, "c": 10.23}, "sites": [["Rb", "4e", 0, 0.25, 0.6], ["Ca", "4a", 0, 0, 0], ["Ti", "4c", 0.25, 0.25, 0.25], ["F", "4e", 0, 0.25, 0.1747], ["F", "4e", 0, 0.25, 0.8907], ["F", "16j", 0.225, 0.0647, 0.3801]], "relaxed_in": "r²SCAN+U (U = 1.4 eV on Ti)", "starting_structure": "a calculated one from the Alexandria database"}, "values": {"mean_charges_e": {"Rb": 0.93, "Ca": 1.7, "Ti": 2.19, "F": -0.8}, "charges_of_unlike_sites_e": {"F1": -0.8, "F2": -0.84, "F3": -0.79}, "mean_basin_volumes_Å3": {"Rb": 27.2, "Ca": 11.9, "Ti": 8.3, "F": 15.9}}, "ground_state": {"method": "r²SCAN+U", "program": "our DFT code", "energy_above_hull_meV_per_atom": 55, "magnetic_order": "ferromagnetic", "kind_of_order_is_decided_in_this_method": false}, "notes_on_the_results": {"notes": ["The remaining notes are on the crystal's structure and ground state.", "The magnetic order is undecided, since the lowest states are too close to rank with confidence."]}, "run_times": {"this_property": ["Our DFT code, r²SCAN+U single point with Bader charges (18 atoms, 128 k-points, spin-polarised): 26 s on 16 vCPUs (AMD EPYC)."]}}